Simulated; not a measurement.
{"formula": "SrMg", "space_group": "Pm-3m", "property": "phonon spectrum", "method": {"name": "harmonic phonons by finite displacements in r²SCAN", "program": "The DFT code for the forces and phonopy 4.13 for the interpolation, with our own scripts for the force constants and sums", "known_error": "In our tests on crystals that r²SCAN makes metals without moments, the entropy at 298 K was typically 2% from the measured one and at worst 13% too low (13 crystals), the highest optical frequency at Γ, without any longitudinal shift, typically 4% and at worst 14% (14), and the zone's boundary wasn't tested."}, "notes": ["The force constants are from frozen waves at 10 distinct wavevectors, on a superlattice that is at least 16 Å across.", "The electrons are smeared by 0.15 eV, which weakens any anomaly that comes from the Fermi surface.", "The sums over the modes are given whether or not the crystal survives to each temperature, and leave out anharmonicity, thermal expansion and the electrons' part.", "The k-points can move a metal's low modes far: in our tests a denser mesh raised one by half in one metal, and made a large imaginary one real in another.", "An instability that the Fermi surface causes between the calculated wavevectors could be missed, as could a weak one to a uniform strain.", "The Debye temperature is that of a Debye spectrum with the same mean frequency, and can lie far from the usual one, which rests on the sound waves.", "The dispersion's lines are in the reciprocal axes of the conventional cell, and run from Γ up to the wave that doubles the primitive cell. A point with * is interpolated, which is least sure for the lowest branches, and can make a real mode imaginary."], "values": {"has_imaginary_modes": false, "highest_frequency_cm-1": 171, "optical_frequencies_at_gamma_cm-1": [171, 171, 171], "frequencies_at_zone_boundary_cm-1": {"M": [43, 43, 73, 145, 145, 166], "X": [80, 80, 96, 116, 159, 159], "R": [110, 110, 110, 114, 114, 114]}, "dispersion_cm-1": {"(ζ, 0, 0)": {"ζ = 0": [0, 0, 0, 171, 171, 171], "ζ = 1/8*": [28, 28, 34, 166, 170, 170], "ζ = 1/4": [54, 54, 62, 151, 166, 166], "ζ = 3/8*": [73, 73, 84, 130, 161, 161], "ζ = 1/2": [80, 80, 96, 116, 159, 159]}, "(ζ, ζ, 0)": {"ζ = 0": [0, 0, 0, 171, 171, 171], "ζ = 1/8*": [21, 39, 57, 162, 168, 169], "ζ = 1/4": [37, 66, 90, 140, 158, 165], "ζ = 3/8*": [43, 69, 74, 141, 148, 165], "ζ = 1/2": [43, 43, 73, 145, 145, 166]}, "(ζ, ζ, ζ)": {"ζ = 0": [0, 0, 0, 171, 171, 171], "ζ = 1/8*": [36, 36, 68, 158, 166, 166], "ζ = 1/4": [70, 70, 79, 145, 151, 151], "ζ = 3/8*": [80, 95, 95, 131, 131, 136], "ζ = 1/2": [110, 110, 110, 114, 114, 114]}}, "density_of_states": {"bin_width_cm-1": 10, "percent_of_modes": [0, 0, 1, 1, 6, 8, 6, 11, 12, 4, 1, 0, 2, 12, 11, 12, 12, 0]}, "mean_frequency_cm-1": 109, "mean_frequency_by_element_cm-1": {"Sr": 84, "Mg": 135}, "debye_temperature_of_the_mean_frequency_K": 210, "widest_gap_cm-1": 0, "zero_point_energy_meV_per_atom": 20.3, "vibrational_free_energy_meV_per_atom": {"50 K": 19, "100 K": 12, "200 K": -16, "298 K": -55, "600 K": -221, "1000 K": -501}, "vibrational_entropy_J_per_K_mol_atoms": {"50 K": 7.2, "100 K": 18.6, "200 K": 33.9, "298 K": 43.5, "600 K": 60.7, "1000 K": 73.4}, "isochoric_heat_capacity_J_per_K_mol_atoms": {"50 K": 12.2, "100 K": 20.0, "200 K": 23.5, "298 K": 24.3, "600 K": 24.8, "1000 K": 24.9}, "isochoric_specific_heat_at_298_K_J_per_g_K": 0.434, "mean_on_site_force_constant_N_per_m": {"Sr": 42, "Mg": 28}, "rms_displacement_along_one_axis_at_298_K_Å": {"Sr": 0.139, "Mg": 0.17}, "rms_displacement_along_one_axis_at_0_K_Å": {"Sr": 0.052, "Mg": 0.077}}, "structure": {"cell": {"a": 4.197}, "sites": [["Sr", "1a", 0, 0, 0], ["Mg", "1b", 0.5, 0.5, 0.5]], "relaxed_in": "r²SCAN", "starting_structure": "a calculated one from the Materials Project"}, "ground_state": {"method": "r²SCAN", "program": "dft", "energy_above_hull_meV_per_atom": 37, "magnetic_order": "none"}, "notes_on_the_results": {"notes": ["The zone's boundary is listed only where a wave doubles the cell. The softest mode there has 59% of its kinetic energy on Sr and 41% on Mg. Mg moves furthest.", "The spectrum has no gap wider than 6 cm⁻¹."]}, "run_times": {"this_property": ["r²SCAN single point (2 atoms, 3,456 k-points): 8 s on 4 vCPUs (AMD EPYC).", "r²SCAN single point, 11 runs: from 20 s (4 atoms, 1,728 k-points) to 54 s (8 atoms, 864 k-points) on 16 vCPUs (AMD EPYC), summing to 6.7 min.", "phonopy, phonon spectrum and thermal properties from given force constants (2 atoms): 1 s on 4 vCPUs (AMD EPYC).", "phonopy, phonon density of states from given force constants (2 atoms): 2 s on 4 vCPUs (AMD EPYC).", "phonopy, phonon dispersion from given force constants (2 atoms): 1 s on 4 vCPUs (AMD EPYC).", "Together these used 1.8 vCPU-hours."]}}